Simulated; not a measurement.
{"formula": "In2SeS2", "space_group": "I4_1md", "property": "lattice thermal conductivity", "of": {"temperature_K": 600}, "method": {"name": "the phonons' Boltzmann equation with three-phonon, four-phonon and isotope scattering, and wave-like tunnelling between branches, on forces from r²SCAN+rVV10", "program": "The DFT code, phono3py 4.13 and FourPhonon 1.3, with our own scripts for the force constants", "known_error": "In our tests near 300 K, some in PBEsol, crystals that were too anharmonic for this method or had imaginary modes came out at 0.3 to 4 times the measured value."}, "notes": ["The crystal is taken as perfectly ordered, and any mixing of its elements on one kind of site, as in a solid solution, would usually lower the conductivity, and greatly if their masses differ widely.", "Wavevectors q are in the reciprocal axes of the conventional cell.", "The remaining notes are on the crystal's structure and ground state.", "The gap in r²SCAN+rVV10 is typically 20 to 30% too narrow, by our tests."], "caution": "Some of these results are doubtful; see the notes after them.", "structure": {"cell": {"a": 7.324, "c": 11.245}, "sites": [["In", "8b", 0, 0.234, 0], ["Se", "4a", 0, 0, 0.6066], ["S", "8b", 0, 0.2499, 0.2194]], "relaxed_in": "r²SCAN+rVV10", "starting_structure": "a calculated one, made by putting other elements into a structure from the Materials Project or the Crystallography Open Database and relaxing it with the learned potential PET-OMat"}, "values": {"conductivity_W_per_m_K": null}, "ground_state": {"method": "r²SCAN+rVV10", "program": "dft", "energy_above_hull_meV_per_atom": 70, "magnetic_order": "none"}, "notes_on_the_results": {"notes": ["The conductivity isn't settled, since at 600 K the calculated widths of its phonons are on average 8.0% of their frequencies, and we trust this perturbation theory only up to 8%. Without four-phonon scattering, whose calculated rates are unsure once they are so high, the mean width would be 3.2%. The fitted force constants give no imaginary phonon.", "The solution itself came to 0.66 W/(m K), as a mean over directions. That and the figures below may be far off, and count as no values. In our tests, crystals that were too anharmonic mostly came out at 0.4 to 0.9 times their measured conductivities, but CuI at 4 times. The force constants were fitted to the forces in 128 randomly displaced supercells, with Born charges found by perturbation theory with r²SCAN.", "By direction, the solution came to 0.67 W/(m K) in the plane of a and b, and 0.63 along c.", "The heat capacity is 1.35 MJ/(m³ K). In displacements as large as classical thermal motion's, the cubic forces are 28% of the harmonic ones. The strongest bonds set that figure, which says little of a loosely held atom. Over all the modes, most of which carry little heat, the phonons' widths are on average 8.0% of their frequencies, and would be 3.2% without four-phonon scattering. Four-phonon collisions make 44% of the scattering of those that carry the heat.", "Half of the heat is carried by phonons below 23 cm⁻¹, and nine tenths below 140, in a spectrum that reaches 354 and whose widest gap runs from 159 to 204. Half is carried by free paths of over 8.4 nm, in modes that hold 0.71% of the heat capacity. Half is carried by phonons that are faster than 1.4 km/s, and half by those that live longer than 6.4 ps. These medians follow whichever modes still carry the heat, so more scattering can raise them.", "By frequency, in steps of 20 cm⁻¹ from zero, the shares of the heat are 43, 22, 5, 2, 3, 5, 10 and 7%, with 3% above 160. By branch, counted from the lowest at each wavevector, the first 6 carry 16, 35, 13, 2, 2 and 2%, and the other 24 together 31%.", "These are the 8 modes with the largest shares of the heat on this mesh of 810 wavevectors, each with its number of equivalent wavevectors, its frequency, speed and lifetime, and their joint share: branch 2 at q = (1/9, 0, 0), ×4, 9 cm⁻¹, 1.9 km/s, 95 ps, 7.6%; branch 2 at q = (1/9, 0, 1/5), ×8, 15 cm⁻¹, 1.9 km/s, 40 ps, 6.8%; branch 1 at q = (1/9, 0, 0), ×4, 6 cm⁻¹, 1.2 km/s, 90 ps, 3.0%; branch 2 at q = (1/9, 1/9, 0), ×4, 15 cm⁻¹, 1.9 km/s, 36 ps, 2.8%; branch 3 at q = (1/9, 0, 0), ×4, 16 cm⁻¹, 3.1 km/s, 13 ps, 2.7%; branch 3 at q = (0, 0, 1/5), ×2, 18 cm⁻¹, 2.9 km/s, 22 ps, 2.7%; branch 1 at q = (1/9, 1/9, 1/5), ×8, 15 cm⁻¹, 1.6 km/s, 27 ps, 2.6%; branch 2 at q = (1/9, 1/9, 1/5), ×8, 18 cm⁻¹, 1.8 km/s, 19 ps, 2.4%. The modes nearest Γ also stand for the longer waves that the mesh misses, so their shares, and those of the lowest frequencies, depend on the mesh. The four-phonon rates are sampled at random, so the lifetime and share of a mode that is scattered mostly that way can be far off.", "It would be 93% higher without four-phonon scattering, the same with one isotope of each element, and the same by relaxation times. The rise without four-phonon scattering is more than those collisions' share suggests, partly since it rests on modes with little other scattering, which are sampled coarsely. Tunnelling between modes gives 24% of it, or 0.16 W/(m K), which is left out of the shares of the heat above. Our own correction for the longest sound waves, which phono3py's mesh samples poorly, gives 11% of the conductivity. In grains of 100 nm, whose walls scatter every phonon, it is 0.54 W/(m K), or 82% as much. Of the heat in those grains, tunnelling aside, half is carried below 32 cm⁻¹ and nine tenths below 144, and the lowest three branches carry 54%. With the bulk crystal's tunnelling, the conductivity within such a grain is 0.56 W/(m K) along a, 0.56 along b and 0.50 along c. Tunnelling isn't calculated again for the mean values without four-phonon scattering, with one isotope of each element and in grains, but is held at 0.16 W/(m K).", "By the fitted force constants, the lowest optical mode at Γ is 31 cm⁻¹, moving the atoms mostly perpendicular to c, with 83% of its kinetic energy on In and 17% on S; and the lowest mode of the waves that double the cell, at the zone-boundary point q = (0, 0, 1), is 19 cm⁻¹, moving the atoms mostly perpendicular to c, with 53% of its kinetic energy on In, 33% on Se and 13% on S. Under 40 cm⁻¹ the fit can be off by tens of cm⁻¹, and can hide a weak instability.", "At 600 K its phonons are strongly damped. Heat then also shifts their frequencies, which is left out, and can change the value by a third or more.", "A separate calculation of its harmonic spectrum, by frozen waves, found no imaginary mode at its own wavevectors."]}, "run_times": {"this_property": ["Drawing of randomly displaced supercells: 1 s on 4 vCPUs (AMD EPYC).", "r²SCAN+rVV10 single point, 132 runs: from 8 s (30 atoms, 9 k-points) to 27 s (40 atoms, 12 k-points) on 16 vCPUs (AMD EPYC), summing to 34 min.", "r²SCAN DFPT permittivity and Born charges with their ground state (10 atoms, 75 k-points, further k-points of its own for the field's response): 13 s on 16 vCPUs (AMD EPYC).", "phono3py and FourPhonon, phonon Boltzmann transport with three-phonon scattering and randomly sampled four-phonon processes, after a fit of force constants to given forces (10 atoms, 810 three-phonon q-points): 1.9 min on 16 vCPUs (AMD EPYC).", "Together these used 9.5 vCPU-hours."]}}